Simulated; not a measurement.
{"formula": "NbW2Mo3", "space_group": "Imma", "property": "electric field gradients and quadrupole couplings", "method": {"name": "r²SCAN", "program": "dft", "known_error": "In our tests on 74 crystals, 83 quadrupole couplings of various elements lay typically 10% from the measured ones, and within 25% four times in five, though small ones can be far off."}, "notes": ["Spin–orbit coupling is left out, which can move the gradients at and beside W. In our tests it moved some heavy elements' by next to nothing, and Bi's in Bi₂Se₃ by over half."], "caution": "Some of these results are doubtful; see the notes after them.", "values": {"sites": null}, "structure": {"cell": {"a": 4.501, "b": 8.977, "c": 9.542}, "sites": [["Nb", "4e", 0, 0.25, 0.1649], ["W", "4e", 0, 0.25, 0.5028], ["W", "4e", 0, 0.25, 0.833], ["Mo", "4a", 0, 0, 0], ["Mo", "8h", 0, 0.0027, 0.6659]], "relaxed_in": "r²SCAN", "starting_structure": "a calculated one from the Alexandria database"}, "ground_state": {"method": "r²SCAN", "program": "dft", "energy_above_hull_meV_per_atom": 25, "magnetic_order": "none"}, "notes_on_the_results": {"notes": ["The gradients are for atoms at rest. Vzz is the tensor's principal value of largest size, in 10²¹ V/m², and η its asymmetry. C_Q is the size of eQVzz/h, for ⁹³Nb, which has spin 9/2 and Q = −320 mb (Stone, IAEA, INDC(NDS)-0833, 2021). A site's number counts its element's sites in the structure's order. None is given as a value, since a gradient at Nb didn't settle.", "The gradient at Nb didn't settle, since its Vzz of about +0.66 changes by 0.44 on a coarser mesh of k-points.", "Vzz at other sites: W1 −2.22, W2 +4.74, Mo1 +2.08, Mo2 −1.61 (with η = 0.90, so of unsure sign). Vzz at W1 is unsure, since it changes much with the k-points.", "At another element's site that isn't called unsure, a coarser mesh of k-points may change the gradient by up to a quarter, or by 0.04 × 10²¹ V/m² where it is small."]}, "run_times": {"this_property": ["r²SCAN single point with electric field gradients, 2 runs (12 atoms): 9 s (540 k-points) and 21 s (1,029 k-points) on 16 vCPUs."]}}